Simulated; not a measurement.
{"formula": "BaDy2O4", "space_group": "Pnma", "property": "large polarons", "method": {"name": "r²SCAN, by Fröhlich's model and Feynman's solution of it, from the band masses, the Born charges and the vibrations at Γ", "program": "our DFT code", "known_error": "In our tests on six simple semiconductors and halides, the electrons' coupling lay within 20% of the value that follows from measurements in five (listed by Devreese, arXiv:cond-mat/0004497) and was half of it in CuCl (whose measured phonon we took from memory), and holes, edges of d or f bands and compounds of Pb, Bi or Po weren't tested; none of those tests used our PAW files with 4f in the core."}, "notes": ["With 4f held in the core, the band edges are those of the other electrons, and the real crystal may have a 4f level between them.", "Masses are in electron masses, at the polar phonons' energy from each band edge, and α is the Fröhlich coupling. The model leaves out short-range forces, which can trap a carrier whatever its α.", "The remaining notes are on the crystal's structure and ground state.", "Dy is calculated as trivalent, with its 4f electrons held in the core, so their moment and levels are left out. Its PAW file is pslibrary's, regenerated with an added f projector that was set by agreement with VASP.", "The gap in r²SCAN is usually too narrow, but the 4f levels that are left out, above all Pr's and Tb's, can really lie inside a wide gap, and make the real one narrower still."], "caution": "The crystal's structure or ground state is in some doubt; see the notes after the results.", "structure": {"cell": {"a": 10.405, "b": 3.453, "c": 12.108}, "sites": [["Ba", "4c", 0.2471, 0.25, 0.149], ["Dy", "4c", 0.0742, 0.25, 0.389], ["Dy", "4c", 0.0777, 0.25, 0.8908], ["O", "4c", 0.0704, 0.25, 0.5744], ["O", "4c", 0.2902, 0.25, 0.8408], ["O", "4c", 0.3841, 0.25, 0.5181], ["O", "4c", 0.4817, 0.25, 0.2828]], "relaxed_in": "r²SCAN", "starting_structure": "a calculated one from the Materials Project"}, "values": {"electron_frohlich_coupling": 2.35, "electron_polaron_binding_meV": 152, "electron_polaron_mass_m_e": 1.1, "hole_frohlich_coupling": 4.67, "hole_polaron_binding_meV": 315, "hole_polaron_mass_m_e": null, "mean_longitudinal_polar_phonon_meV": 63}, "ground_state": {"method": "r²SCAN", "program": "our DFT code", "energy_above_hull_meV_per_atom": 0, "magnetic_order_without_4f_moments": "none"}, "notes_on_the_results": {"notes": ["ε∞ is 4.05 and ε₀ is 18.2, and 1/ε∞ − 1/ε₀, as a mean over directions, is 0.192. The longitudinal polar modes that screen most lie between 57 and 68 meV.", "Electrons, at Γ: the conductivity mass is 0.64, and α uses ⟨√m⟩² = 0.68. Summed over the polar modes, α is 2.35, and with a mean phonon of 63 meV the length √(ħ/2mω) is 9.5 Å. The polaron is bound by 152 meV, and its mass is 1.1.", "Holes, at Γ: the conductivity mass is 3.0, and α uses ⟨√m⟩² = 2.7. Summed over the polar modes, α is 4.67, and with a mean phonon of 63 meV the length √(ħ/2mω) is 4.7 Å. The polaron is bound by 315 meV, and its mass is 11. By direction and band, the masses run from about 1.6 to 6.7 or more, so one mass stands for them only roughly. So heavy a carrier, with so short a length, may really be a small polaron, which this model doesn't describe. The band is no ellipsoid, and by a rough estimate its warping could change the polaron's mass by over a fifth. So the polaron's mass counts as no value.", "Each band within 0.12 eV of an edge is calculated out to 0.4 Å⁻¹ from it, and interpolated smoothly between the calculated directions. The conductivity mass is from the carriers' mean squared speed in those bands, by Boltzmann's weights. Their kT is set to two fifths of the phonons' energy, so that a parabolic band's current would be carried at that energy.", "For the coupling and the range of masses, a band is taken as a parabola in each direction, which understates α and the polaron's mass where it flattens further out. Where it doesn't reach the phonons' energy, the parabola is fitted where it comes nearest to that, and is rough. In the coupling, a split-off band counts by its Boltzmann factor at 300 K, or is left out if it's over 0.04 eV away and flat in some direction. A polaron's mass is the conductivity mass times the factor that Feynman's whole solution gives for the ellipsoid that best fits its band.", "The remaining notes are on the crystal's structure and ground state.", "Learned potentials relaxed some other structures of this formula and put them higher, and DFT didn't calculate them, so one may still be lower."]}, "run_times": {"this_property": ["Our DFT code, r²SCAN DFPT Γ-point phonons, permittivity and Born charges with their ground state (28 atoms, 24 k-points, 24-point k-mesh for the field's response in a reduced basis): 11 min on 16 vCPUs (AMD EPYC).", "Our DFT code, r²SCAN single point with band energies (28 atoms, 24 k-points, bands at 56 k-points): 20 s on 16 vCPUs (AMD EPYC).", "Our DFT code, r²SCAN single point with band energies (28 atoms, 24 k-points, bands at 169 k-points): 45 s on 16 vCPUs (Intel Xeon).", "Together these used 3.3 vCPU-hours."]}}